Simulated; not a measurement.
{"formula": "Tl2UGeSe4", "space_group": "P2/m", "property": "magnetic ordering temperature, exchange couplings and magnons", "method": {"name": "r²SCAN+rVV10 fit to collinear orders' energies, with a classical Monte Carlo", "program": "The DFT code and UppASD 6.0.2", "known_error": "Our tests had too few crystals with such spins to give its error."}, "notes": ["The couplings are from the energies of collinear orders, with the relaxed crystal held. 16 runs were made, in cells of up to 32 atoms. The k-meshes have 20 to 48 points.", "The Curie–Weiss temperature is much rougher than an ordering temperature, and can have the wrong sign where couplings compete.", "With the same couplings, quantum spins S would have mean-field and Curie–Weiss temperatures (S + 1)/S times as large as these classical ones.", "The remaining notes are on the crystal's structure and ground state.", "A partly filled 5f shell has several states in r²SCAN, and a calculation can end in one that is up to 0.1 eV per atom above the lowest, with another gap and another ranking of the magnetic orders.", "The ground state's moments on uranium are the spins alone, without the orbital moments that spin–orbit coupling brings. The real moments on uranium, and their order, may be quite different, or they may vanish.", "r²SCAN puts the filled 5f levels of uranium too high and the empty ones too low, so the real gap may be much wider than r²SCAN's.", "The ground state's two gaps alone don't show whether spin–orbit coupling has inverted the bands.", "With spin–orbit coupling a gap in r²SCAN+rVV10 is usually too narrow, unless the bands are inverted, so it needn't be nearer the real one than the gap without.", "r²SCAN+rVV10 can choose the wrong magnetic order, or give one to a crystal that really has none."], "caution": "Some of these results are doubtful; see the notes after them.", "values": {"neel_temperature_K": null}, "structure": {"cell": {"a": 7.151, "b": 4.177, "c": 7.892, "beta": 107.31}, "sites": [["Tl", "1a", 0, 0, 0], ["Tl", "1e", 0.5, 0.5, 0], ["U", "1f", 0, 0.5, 0.5], ["Ge", "1g", 0.5, 0, 0.5], ["Se", "2m", 0.2361, 0, 0.7046], ["Se", "2n", 0.2619, 0.5, 0.2995]], "relaxed_in": "r²SCAN+rVV10", "starting_structure": "a calculated one from the Alexandria database"}, "ground_state": {"method": "r²SCAN+rVV10", "program": "dft", "energy_above_hull_meV_per_atom": 27, "magnetic_order": "antiferromagnetic"}, "notes_on_the_results": {"notes": ["Because of the f moments of U, none of the figures below is given as a value.", "They are fitted to E = −Σ J e·e over pairs of unit vectors, so a positive J favours parallel spins. There are 5 couplings, out to 8.4 Å, which take in those of longer bonds. Of the couplings, 3 are too small to tell from none, and taken as none. The fit misses the energies by 0.58 meV per spin, where those energies span 15 meV per spin. So large a misfit could hide weak couplings that matter, so the results are rough. The spins are U 2.0 μB, by the orders' net moments. Spin–orbit coupling is left out, and the functional describes the f moments of U badly, so what follows may be far from the truth.", "The chief couplings in meV, each with the first atom's number of such neighbours and how their spins lie: U–U +6.55 (2 at 4.18 Å, parallel), −0.28 (4 at 8.28 Å, opposed).", "All of one atom's couplings add up to: U +14.2 meV. In such a sum each counts as positive where it favours this order. In the model, parallel spins lie 1.1 meV per spin above this order, with the structure held.", "In the model this order is stable against every small turn, so no spiral, canting or other order lies lower.", "In a classical Monte Carlo (UppASD) it orders at 14 K, against 55 K in mean field. In one direction its order has next to no stiffness, since its layers or chains are hardly coupled or since couplings cancel, and a lone layer or chain of such spins never quite orders. So the Monte Carlo's figure is only an estimate: the temperature at which the order spreads across the finite sample that was simulated, or across one of its layers. Whether and where the real crystal orders would depend on its anisotropy and on quantum fluctuations, which are left out. The Curie–Weiss temperature is +46 K for these classical spins.", "Magnons, by UppASD's linear spin-wave theory without anisotropy: their band is 27 meV wide, and long waves travel at 2.6 km/s in the fastest direction. The long waves' speed in the slowest direction couldn't be settled."]}, "run_times": {"this_property": ["r²SCAN+rVV10 single point, 16 runs (spin-polarised): from 9 s (16 atoms, 40 k-points) to 71 s (32 atoms, 20 k-points) on 16 vCPUs, summing to 7.1 min.", "UppASD, classical Heisenberg Monte Carlo temperature scan with the model's ground state and spin waves (2 spins and 6 couplings per cell, supercells of some thousands of spins): 15 s on 16 vCPUs (Intel Xeon).", "Together these used 2.0 vCPU-hours."]}}